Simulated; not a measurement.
{"formula": "AcZn2PN4", "space_group": "I-42m", "property": "relaxed structure and formation energy", "method": {"name": "r²SCAN", "program": "dft", "known_error": "On compounds other than oxides and halides in our tests, it missed measured formation enthalpies by 0.06 eV per atom and volumes by 1.6% on average. Its competing phases and elements may have used any of our builds."}, "notes": ["A learned potential took the relaxation's first steps, and DFT finished it. No distortion of lower symmetry was looked for, except any that an order of spins or orbitals brings, so the crystal may be unstable against one.", "The values with spin–orbit coupling rest on a further run, with no atom moved. All the others leave it out.", "The formation energy is relative to hcp Zn, fcc Ac, black P (measured enthalpies usually start from red P or else from white P, which lies higher) and N₂ molecules.", "Our list of phases has no other structure of this formula, so none was compared.", "Actinium has no stable isotope, so this crystal is radioactive.", "The gap in r²SCAN is typically 20 to 30% too narrow, by our tests."], "values": {"formation_energy_eV_per_atom": -0.812, "energy_above_hull_meV_per_atom": 0, "cohesive_energy_eV_per_atom": 4.44, "band_gap_eV": 1.84, "gap_is_direct": false, "least_direct_gap_eV": 2.21, "density_g_per_cm3": 7.4, "volume_Å3_per_atom": 12.48, "magnetic_order": "none", "formation_energy_with_spin_orbit_eV_per_atom": -0.811, "band_gap_with_spin_orbit_eV": 1.84, "least_direct_gap_with_spin_orbit_eV": 1.95, "dimensions_of_bonding": 3, "is_polar": false, "nearest_neighbours_Å": {"P–N": 1.66, "Zn–N": 2.11, "Ac–N": 2.58}, "neighbours": {"Zn": "4 N at 2.11 Å and 4 Ac at 3.19 Å", "Ac": "8 N (4 at 2.58 and 4 at 2.92 Å) and 8 Zn at 3.19 Å [distorted AcN₈ triangular dodecahedron]", "P": "4 N at 1.66 Å", "N": "1 P at 1.66 Å, 2 Zn at 2.11 Å and 2 Ac at 2.58 and 2.92 Å"}, "shortest_distances_of_other_pairs_Å": {"Zn–Zn": 3.55}, "lowest_mixture_of_other_formulas": [{"formula": "Zn2PN3", "space_group": "Cmc2_1", "share_of_atoms": 0.503, "formation_energy_eV_per_atom": -0.546, "structure_is_from": "the Materials Project"}, {"formula": "Ac3PN5", "space_group": "I4/mcm", "share_of_atoms": 0.371, "formation_energy_eV_per_atom": -1.304, "structure_is_from": "Alexandria"}, {"formula": "Zn3N2", "space_group": "Ia-3", "share_of_atoms": 0.106, "formation_energy_eV_per_atom": -0.029, "structure_is_from": "the Materials Project"}, {"formula": "AcZn13", "space_group": "Fm-3c", "share_of_atoms": 0.02, "formation_energy_eV_per_atom": -0.244, "structure_is_by_analogy": true}], "energy_above_that_mixture_meV_per_atom": -46}, "structure": {"cell": {"a": 5.306, "c": 7.093}, "sites": [["Zn", "4d", 0, 0.5, 0.25], ["Ac", "2a", 0, 0, 0], ["P", "2b", 0, 0, 0.5], ["N", "8i", 0.1811, 0.1811, 0.3646]], "relaxed_in": "r²SCAN", "before_relaxation": {"source": "a calculated one from the Alexandria database", "space_group": "I-42m", "cell": {"a": 5.347, "c": 7.136}, "sites": [["Zn", "4d", 0, 0.5, 0.25], ["Ac", "2a", 0, 0, 0], ["P", "2b", 0, 0, 0.5], ["N", "8i", 0.1815, 0.1815, 0.3657]]}}, "notes_on_the_results": {"notes": ["The hull is built from a list of measured and predicted phases of these elements, in the same method. Most of those were relaxed by a learned potential and then loosely by DFT, which in a few left the potential's cell as it was. Where a further search of such a phase's structure and magnetic order ended lower and lowers the hull, that result counts.", "Through its 4 N, Zn shares edges with 4 Ac, and corners with 4 Zn (Zn–N–Zn 126°) and 4 P. Through its 8 N, Ac shares edges with 8 Zn and 2 P, and corners with 8 Ac and 4 P. Through its 4 N, P shares edges with 2 Ac, and corners with 8 Zn and 4 Ac.", "No moments survive from a start with parallel spins.", "The band gap is indirect, from the zone-boundary point k = (0.5, 0.5, 0) to Γ. The least direct gap lies at Γ. Here k is in the reciprocal axes of the conventional cell."]}, "run_times": {"relaxation_and_ground_state": ["The learned potential PET-MAD, first guess at the structure, which DFT may not use (8 atoms): 14 s on 4 vCPUs (Intel Xeon).", "r²SCAN single point, 3 runs (8 atoms): from 3 s (75 k-points) to 18 s (5×5×5 k-mesh, spin-polarised) on 4 vCPUs (AMD EPYC), summing to 29 s.", "r²SCAN relaxation (8 atoms, 5×5×5 k-mesh, 8 steps): 32 s on 4 vCPUs (AMD EPYC).", "r²SCAN single point with band energies, 2 runs (8 atoms, 5×5×5 k-mesh): 5 s (bands at 7 k-points) and 7 s (bands at 60 k-points) on 4 vCPUs (AMD EPYC).", "r²SCAN+SOC single point with band energies (8 atoms, 75 k-points, bands at 10 k-points): 19 s on 4 vCPUs (AMD EPYC).", "Together these used 7.1 vCPU-minutes."]}}